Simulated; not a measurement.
{"material": "Ag(111) on NiSi₂(110) (fluorite structure)", "family": "metal films on silicides and a germanide", "design": {"metal": "Ag(111)", "substrate": "NiSi2(110)"}, "interface": "Ag(111) on NiSi₂(110) (fluorite structure)", "metal_structure": "fcc", "model": "A clean film on a clean face, at 0 K. It is strained to a common cell with at least six of its atoms to a layer, and never to a smaller one or a multiple of that, even where the two lattices match, so it usually meets the face at many different sites. The work of adhesion is the work to part them, or twice the metal's surface energy if that is less. The contact angle follows from it by the Young–Dupré equation.", "method": "r²SCAN+rVV10 with PAW at 450 eV, in the DFT code. The learned potential PET-MAD searched for the face's reconstruction and the film's placing, and DFT relaxed the lowest that it found, with the ceramic's lower half held and the film's outer layers rigid. There is no dipole correction. Each material's crystal and surface energy, and an insulator's band edges, were calculated once beforehand, and aren't among this design's timed runs.", "check_against_measurements": {"summary": "No measurement of wetting was found for these crystals, so the values are unchecked. On insulating oxides and halides, the same method's changes were 0.73 J/m² off, against 0.84 for predicting none.", "properties": {}}, "work_of_adhesion_J_per_m2": 2.07, "work_to_part_J_per_m2": 2.07, "work_to_part_before_sides_relax_J_per_m2": 2.16, "work_to_part_by_PET_MAD_J_per_m2": 1.57, "given_back_as_sides_relax_J_per_m2": {"film": 0.03, "ceramic": 0.07}, "contact_angle_degrees": 48, "metal_surface_energy_J_per_m2": 1.24, "ceramic_surface_energy_mean_of_both_faces_J_per_m2": 1.48, "first_layer_above_highest_ceramic_atom_angstrom": 2.23, "first_layer_to_nearest_ceramic_atom": {"Ag–Ni": {"least_angstrom": 2.6, "mean_angstrom": 3.01, "film_atoms": 11, "film_atoms_near_the_least": 6, "near_means_within_angstrom": 0.35}, "Ag–Si": {"least_angstrom": 2.47, "mean_angstrom": 2.63, "film_atoms": 11, "film_atoms_near_the_least": 9, "near_means_within_angstrom": 0.35}}, "in_the_top_angstrom_of_a_cell_of_the_bare_face": "2 Si and 1 Ni", "area_angstrom2": 81.8, "film_principal_strains": [0.0497, -0.0156], "angle_as_laid_between_film_shortest_in_plane_bond_and_face_shortest_repeat_degrees": 19.5, "k_mesh": [4, 3, 1], "crystals": ["NiSi₂ is indexed in Fm-3m, with a = 5.376 Å, as DFT relaxed it. It started from the Crystallography Open Database's entry 1537763, which PET-MAD relaxed first."], "structure_relaxed_by_PET_MAD": {"cell_angstrom": [[7.603, 0.0, 0.0], [0.0, 10.752, 0.0], [0.0, 0.0, 28.009]], "elements": ["Ni", "Ni", "Ni", "Ni", "Si", "Si", "Si", "Si", "Si", "Si", "Si", "Si", "Ni", "Ni", "Ni", "Ni", "Si", "Si", "Si", "Si", "Si", "Si", "Si", "Si", "Ni", "Ni", "Ni", "Ni", "Si", "Si", "Si", "Si", "Si", "Si", "Si", "Si", "Ni", "Ni", "Ni", "Ni", "Si", "Si", "Si", "Si", "Si", "Si", "Si", "Si", "Ni", "Ni", "Ni", "Ni", "Si", "Si", "Si", "Si", "Si", "Si", "Si", "Si", "Ag", "Ag", "Ag", "Ag", "Ag", "Ag", "Ag", "Ag", "Ag", "Ag", "Ag", "Ag", "Ag", "Ag", "Ag", "Ag", "Ag", "Ag", "Ag", "Ag", "Ag", "Ag", "Ag", "Ag", "Ag", "Ag", "Ag", "Ag", "Ag", "Ag", "Ag", "Ag", "Ag", "Ag", "Ag", "Ag", "Ag", "Ag", "Ag", "Ag", "Ag", "Ag", "Ag", "Ag"], "positions_angstrom": [[1.898, 2.687, 5.594], [1.898, 8.063, 5.594], [5.7, 2.687, 5.594], [5.7, 8.063, 5.594], [7.601, 1.258, 5.5], [7.601, 6.635, 5.5], [3.799, 1.258, 5.5], [3.799, 6.635, 5.5], [7.601, 4.116, 5.5], [7.601, 9.492, 5.5], [3.799, 4.116, 5.5], [3.799, 9.492, 5.5], [0.001, 10.752, 7.509], [0.001, 5.376, 7.509], [3.803, 10.752, 7.509], [3.803, 5.376, 7.509], [1.901, 4.031, 7.402], [1.901, 9.407, 7.402], [5.703, 4.031, 7.402], [5.703, 9.407, 7.402], [1.901, 1.345, 7.402], [1.901, 6.721, 7.402], [5.703, 1.345, 7.402], [5.703, 6.721, 7.402], [1.901, 2.688, 9.35], [1.901, 8.064, 9.35], [5.702, 2.688, 9.35], [5.702, 8.064, 9.35], [0.0, 1.344, 9.35], [0.0, 6.72, 9.35], [3.802, 1.344, 9.35], [3.802, 6.72, 9.35], [0.0, 4.032, 9.35], [0.0, 9.408, 9.35], [3.802, 4.032, 9.35], [3.802, 9.408, 9.35], [0.019, -0.001, 11.23], [-0.025, 5.375, 11.238], [3.804, 0.031, 11.226], [3.793, 5.341, 11.235], [1.876, 4.017, 11.294], [1.907, 9.409, 11.254], [5.701, 4.013, 11.285], [5.709, 9.436, 11.245], [1.896, 1.358, 11.275], [1.893, 6.688, 11.25], [5.718, 1.355, 11.287], [5.695, 6.716, 11.258], [1.855, 2.67, 13.126], [1.919, 8.023, 13.035], [5.72, 2.684, 13.132], [5.694, 8.111, 13.036], [-0.014, 1.259, 13.202], [-0.017, 6.744, 13.195], [3.777, 1.331, 13.182], [3.844, 6.731, 13.094], [-0.01, 4.098, 13.211], [0.028, 9.382, 13.173], [3.8, 4.034, 13.193], [3.77, 9.4, 13.077], [6.931, 10.454, 15.385], [11.76, 9.499, 15.508], [8.992, 8.546, 15.53], [7.564, 13.378, 15.459], [4.845, 12.373, 15.509], [9.702, 11.499, 15.216], [8.191, 16.312, 15.392], [5.433, 15.275, 15.259], [10.282, 14.402, 15.516], [6.126, 18.211, 15.519], [10.956, 17.26, 15.504], [8.581, 10.179, 17.788], [5.821, 9.191, 17.802], [10.652, 8.188, 17.839], [9.234, 13.063, 17.803], [6.481, 12.09, 17.814], [11.303, 11.129, 17.8], [9.899, 16.01, 17.826], [7.152, 15.029, 17.768], [12.006, 14.063, 17.811], [7.861, 17.964, 17.81], [5.084, 16.942, 17.806], [10.242, 9.831, 20.156], [7.477, 8.854, 20.156], [4.712, 7.876, 20.156], [10.933, 12.764, 20.156], [8.168, 11.786, 20.156], [5.403, 10.808, 20.156], [11.624, 15.696, 20.156], [8.859, 14.718, 20.156], [6.094, 13.741, 20.156], [9.55, 17.651, 20.156], [6.786, 16.674, 20.156], [7.016, 10.483, 22.509], [11.854, 9.505, 22.509], [9.09, 8.528, 22.509], [7.707, 13.415, 22.509], [4.942, 12.438, 22.509], [9.781, 11.46, 22.509], [8.398, 16.348, 22.509], [5.634, 15.37, 22.509], [10.472, 14.393, 22.509], [6.325, 18.303, 22.509], [11.163, 17.325, 22.509]]}, "structure_relaxed_by_DFT": {"cell_angstrom": [[7.603, 0.0, 0.0], [0.0, 10.752, 0.0], [0.0, 0.0, 28.009]], "elements": ["Ni", "Ni", "Ni", "Ni", "Si", "Si", "Si", "Si", "Si", "Si", "Si", "Si", "Ni", "Ni", "Ni", "Ni", "Si", "Si", "Si", "Si", "Si", "Si", "Si", "Si", "Ni", "Ni", "Ni", "Ni", "Si", "Si", "Si", "Si", "Si", "Si", "Si", "Si", "Ni", "Ni", "Ni", "Ni", "Si", "Si", "Si", "Si", "Si", "Si", "Si", "Si", "Ni", "Ni", "Ni", "Ni", "Si", "Si", "Si", "Si", "Si", "Si", "Si", "Si", "Ag", "Ag", "Ag", "Ag", "Ag", "Ag", "Ag", "Ag", "Ag", "Ag", "Ag", "Ag", "Ag", "Ag", "Ag", "Ag", "Ag", "Ag", "Ag", "Ag", "Ag", "Ag", "Ag", "Ag", "Ag", "Ag", "Ag", "Ag", "Ag", "Ag", "Ag", "Ag", "Ag", "Ag", "Ag", "Ag", "Ag", "Ag", "Ag", "Ag", "Ag", "Ag", "Ag", "Ag"], "positions_angstrom": [[1.898, 2.687, 5.594], [1.898, 8.063, 5.594], [5.7, 2.687, 5.594], [5.7, 8.063, 5.594], [7.601, 1.258, 5.5], [7.601, 6.635, 5.5], [3.799, 1.258, 5.5], [3.799, 6.635, 5.5], [7.601, 4.116, 5.5], [7.601, 9.492, 5.5], [3.799, 4.116, 5.5], [3.799, 9.492, 5.5], [0.001, 10.752, 7.509], [0.001, 5.376, 7.509], [3.803, 10.752, 7.509], [3.803, 5.376, 7.509], [1.901, 4.031, 7.402], [1.901, 9.407, 7.402], [5.703, 4.031, 7.402], [5.703, 9.407, 7.402], [1.901, 1.345, 7.402], [1.901, 6.721, 7.402], [5.703, 1.345, 7.402], [5.703, 6.721, 7.402], [1.901, 2.688, 9.35], [1.901, 8.064, 9.35], [5.702, 2.688, 9.35], [5.702, 8.064, 9.35], [0.0, 1.344, 9.35], [0.0, 6.72, 9.35], [3.802, 1.344, 9.35], [3.802, 6.72, 9.35], [0.0, 4.032, 9.35], [0.0, 9.408, 9.35], [3.802, 4.032, 9.35], [3.802, 9.408, 9.35], [0.019, 0.002, 11.23], [-0.024, 5.37, 11.236], [3.81, 0.029, 11.218], [3.79, 5.341, 11.226], [1.876, 4.014, 11.28], [1.911, 9.42, 11.238], [5.699, 4.009, 11.272], [5.711, 9.436, 11.226], [1.898, 1.358, 11.26], [1.891, 6.688, 11.232], [5.721, 1.357, 11.277], [5.691, 6.704, 11.24], [1.864, 2.664, 13.1], [1.913, 8.04, 13.003], [5.713, 2.688, 13.111], [5.7, 8.088, 12.998], [-0.01, 1.259, 13.191], [-0.009, 6.742, 13.171], [3.776, 1.316, 13.171], [3.83, 6.727, 13.08], [-0.009, 4.091, 13.19], [0.016, 9.382, 13.158], [3.798, 4.047, 13.184], [3.783, 9.401, 13.067], [6.925, 10.478, 15.366], [11.745, 9.507, 15.506], [8.975, 8.541, 15.496], [7.557, 13.392, 15.437], [4.842, 12.378, 15.479], [9.7, 11.516, 15.249], [8.18, 16.308, 15.373], [5.428, 15.286, 15.267], [10.278, 14.411, 15.486], [6.12, 18.228, 15.49], [10.946, 17.272, 15.494], [8.582, 10.188, 17.722], [5.827, 9.189, 17.743], [10.641, 8.194, 17.775], [9.239, 13.066, 17.73], [6.484, 12.091, 17.749], [11.306, 11.14, 17.748], [9.9, 16.006, 17.772], [7.152, 15.036, 17.719], [12.014, 14.071, 17.739], [7.863, 17.958, 17.745], [5.084, 16.95, 17.742], [10.249, 9.835, 20.053], [7.485, 8.858, 20.053], [4.72, 7.88, 20.053], [10.941, 12.768, 20.053], [8.176, 11.79, 20.053], [5.411, 10.813, 20.053], [11.632, 15.7, 20.053], [8.867, 14.723, 20.053], [6.102, 13.745, 20.053], [9.558, 17.655, 20.053], [6.793, 16.678, 20.053], [7.024, 10.487, 22.406], [11.862, 9.51, 22.406], [9.097, 8.532, 22.406], [7.715, 13.42, 22.406], [4.95, 12.442, 22.406], [9.789, 11.464, 22.406], [8.406, 16.352, 22.406], [5.641, 15.374, 22.406], [10.48, 14.397, 22.406], [6.333, 18.307, 22.406], [11.171, 17.33, 22.406]]}, "run_times": ["search of a film's placings with PET-MAD (104 atoms): 49 s on 16 vCPUs (AMD EPYC).", "r²SCAN+rVV10 relaxation of a slab, 5 runs (44 to 104 atoms): 60 to 317 s each on 16 vCPUs (AMD EPYC)."]}